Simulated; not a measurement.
{"formula": "Zn2SnO4", "space_group": "Imma", "property": "point defect", "of": {"defect": "Zn on Sn's site"}, "method": {"name": "HSE06 supercell at one k-point, with the atoms held where r²SCAN left them after a search in PBEsol, and corrected for its size", "program": "VASP 6.6.1, with our DFT code for the band gap and the permittivities, and pydefect 0.10.1 for the correction", "known_error": "This sort of defect wasn't checked systematically, but donors' levels deeper than 0.1 eV were 0.3 eV from measured ones on average, and anion vacancies' 0.5 eV."}, "notes": ["Charges from +2 to −2 were calculated, in a supercell of 84 atoms whose images lie 10.5 Å apart. There, at one mean-value k-point, away from Γ, VASP relaxed 15 defect structures with PBEsol, and then, with r²SCAN, the best at each charge that the defect held. A relaxation stops, often at its first step in the second functional, once it is predicted to gain under 4 meV more in the first or 8 meV in the second, and that gain is counted. One that runs out of steps may have up to 50 meV left. The size correction (after Kumagai and Oba) uses a static permittivity of 10.7 to 11.2 by axis.", "VASP then ran HSE06 on six of the defect's structures and on the perfect cell, with the atoms held. Those are the states that were stable in r²SCAN or might become so, and the hybrid hasn't tested any other charge. The valence-band top is the perfect cell's highest level, moved by r²SCAN's step from its k-point to the true top, and the gap of 2.8 eV is HSE06's by our DFT code. These values leave out spin–orbit coupling, which hardly changes the ground state's gap.", "Each charge's spin was chosen in PBEsol, at a k-point that splits degenerate levels, so a higher one may be the true one. Only the nearest neighbours are listed, so longer bonds may be left out.", "The remaining notes are on the crystal's structure and ground state.", "The gap of an oxide of Zn, Cd, In or tetravalent Sn in r²SCAN is often half the real one."], "caution": "Some of these results are doubtful; see the notes after them.", "values": {"host_band_gap_eV": 2.82, "stable_charges": [1, 0, -1, -2], "transition_levels": [{"charges": "+1/0", "above_valence_band_eV": 0.05, "below_conduction_band_eV": 2.76}, {"charges": "0/-1", "above_valence_band_eV": 0.34, "below_conduction_band_eV": 2.48}, {"charges": "-1/-2", "above_valence_band_eV": 1.12, "below_conduction_band_eV": 1.7}]}, "structure": {"cell": {"a": 5.996, "b": 6.236, "c": 8.672}, "sites": [["Zn", "4c", 0.25, 0.25, 0.25], ["Zn", "4e", 0, 0.25, 0.641], ["Sn", "4a", 0, 0, 0], ["O", "8h", 0, 0.0168, 0.2348], ["O", "8i", 0.2332, 0.25, 0.0008]], "relaxed_in": "r²SCAN", "starting_structure": "a calculated one from the Materials Project"}, "ground_state": {"method": "r²SCAN", "program": "our DFT code", "energy_above_hull_meV_per_atom": 19, "magnetic_order": "none"}, "notes_on_the_results": {"notes": ["As the Fermi level rises through the gap, the defect's charge goes from +1 to 0, then −1, then −2. (+1/0) lies 0.05 eV above the valence-band top and 2.76 eV below the conduction-band bottom. (0/−1) lies 0.34 eV above the valence-band top and 2.48 eV below the conduction-band bottom. (−1/−2) lies 1.12 eV above the valence-band top and 1.70 eV below the conduction-band bottom.", "Counting from the valence-band top, the study from r²SCAN's energies, in the same gap, has (+1/−1) at 0.10 eV; (−1/−2) at 1.61 eV.", "At a charge of −2, it has 6 O at 2.06 to 2.16 Å, where Sn had 6 O at 2.04 to 2.09 Å. At a charge of −1, with one unpaired electron and 55% of the atoms' spin on two O, it has 6 O at 2.01 to 2.13 Å, where Sn had 6 O at 2.04 to 2.09 Å. At a charge of 0, with two unpaired electrons and 49% of the atoms' spin on two O, it has 6 O at 2.02 to 2.11 Å, where Sn had 6 O at 2.04 to 2.09 Å. At a charge of +1, with one unpaired electron and 55% of the atoms' spin on two O, it has 5 O at 1.96 to 2.23 Å, where Sn had 6 O at 2.04 to 2.09 Å (of which 1 O is now 2.74 Å away), and lies 0.3 Å off the site, and one O atom has moved 2.2 Å off its site.", "At a charge of +1, HSE06 leaves a force of 2.5 eV/Å, net of any in the perfect cell, on an atom, so that state might gain up to some tenths of an eV by relaxing.", "The level (+1/0) lies so near the valence-band top that the charge +1 may not be stable. In the study in r²SCAN, the last hole at a charge of +1 is bound hardly more deeply, if at all, than one that traps itself in the perfect crystal, which gains perhaps 0.28 eV with its self-interaction avoided. So it may belong or pass to the host, and that charge may not be stable. HSE06 often makes so wide a gap too narrow, by a few tenths of an eV or, in the widest, by over 2 eV, so levels may lie further from one edge or both than is given, and one just inside the true gap may be missed.", "The remaining notes are on the crystal's structure and ground state.", "Learned potentials relaxed some other structures of this formula and put them higher, and DFT didn't calculate them, so one may still be lower."]}, "run_times": {"this_property": ["Our DFT code, r²SCAN single point (14 atoms, 4×4×4 k-mesh): 7 s on 4 vCPUs (AMD EPYC).", "Our DFT code, HSE06 single point (14 atoms, 4×4×4 k-mesh): 36 s on 16 vCPUs (AMD EPYC).", "Our DFT code, r²SCAN single point with band energies (14 atoms, 5×5×5 k-mesh, bands at 4 k-points): 9 s on 4 vCPUs (AMD EPYC).", "Our DFT code, r²SCAN DFPT Γ-point phonons, permittivity and Born charges with their ground state (14 atoms, 5×5×5 k-mesh, further k-points of its own for the field's response): 59 s on 16 vCPUs (AMD EPYC).", "pydefect, finite-size charge corrections, 27 runs: 2 to 5 s each on 4 vCPUs (AMD EPYC), summing to 74 s.", "Its runs, timed or not, include those on the perfect crystal, and the semilocal search for the defect's structures."]}}